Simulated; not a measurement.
{"formula": "NaGaSiS4", "space_group": "Cmcm", "property": "electric field gradients and quadrupole couplings", "method": {"name": "r²SCAN", "program": "dft", "known_error": "In our tests on 74 crystals, 83 quadrupole couplings of various elements lay typically 10% from the measured ones, and within 25% four times in five, though small ones can be far off."}, "notes": ["The gradients are for atoms at rest. Vzz is the tensor's principal value of largest size. A coupling is the size of eQVzz/h, for the isotope's tabulated quadrupole moment Q (Stone, IAEA, INDC(NDS)-0833, 2021). A site's number counts its element's sites in the structure's order.", "The remaining notes are on the crystal's structure and ground state.", "The gap in r²SCAN is typically 20 to 30% too narrow, by our tests."], "caution": "Some of these results are doubtful; see the notes after them.", "values": {"sites": {"Na": {"Vzz_1e21_V_per_m2": -0.74, "asymmetry": 0.86, "isotope": "23Na", "quadrupole_coupling_size_MHz": 1.85, "highest_NQR_line_MHz": 1.03}, "Ga": {"Vzz_1e21_V_per_m2": 2.04, "asymmetry": 0.07, "Vzz_axis": "along a", "isotope": "69Ga", "quadrupole_coupling_size_MHz": 8.44, "highest_NQR_line_MHz": 4.22}, "Si": {"Vzz_1e21_V_per_m2": 0.5, "asymmetry": 0.18}, "S1": {"Vzz_1e21_V_per_m2": -14.3, "asymmetry": 0.73, "isotope": "33S", "quadrupole_coupling_size_MHz": 24.0, "highest_NQR_line_MHz": 13.0}, "S2": {"Vzz_1e21_V_per_m2": -13.6, "asymmetry": 0.58, "isotope": "33S", "quadrupole_coupling_size_MHz": 22.8, "highest_NQR_line_MHz": 12.0}}}, "structure": {"cell": {"a": 7.732, "b": 11.374, "c": 7.089}, "sites": [["Na", "4a", 0, 0, 0], ["Ga", "4c", 0, 0.3692, 0.25], ["Si", "4c", 0, 0.6325, 0.25], ["S", "8f", 0, 0.2523, 0.5124], ["S", "8g", 0.2112, 0.5111, 0.25]], "relaxed_in": "r²SCAN", "starting_structure": "a calculated one from the Alexandria database"}, "ground_state": {"method": "r²SCAN", "program": "dft", "energy_above_hull_meV_per_atom": 40, "magnetic_order": "none"}, "notes_on_the_results": {"notes": ["By Löwdin's projections, Ga's p orbital along the axis of Vzz holds 0.54 electrons, and the two across it 0.55 each on average. These counts move charge from anions to cations, so they compare only between sites with like neighbours, and to about 0.03 electron. In our tests an imbalance of under 0.2 electron followed the gradient poorly.", "Where the asymmetry is near 1, Vzz's sign and axis say little."]}, "run_times": {"this_property": ["r²SCAN single point with electric field gradients (14 atoms, 128 k-points): 29 s on 4 vCPUs (Intel Xeon).", "r²SCAN single point (14 atoms, 128 k-points): 38 s on 4 vCPUs (Intel Xeon).", "Together these used 4.5 vCPU-minutes."]}}